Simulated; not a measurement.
{"formula": "Ca2Sb2O6(O2)", "space_group": "P-1", "property": "electric field gradients and quadrupole couplings", "method": {"name": "r²SCAN", "program": "dft", "known_error": "In our tests on 74 crystals, 83 quadrupole couplings of various elements lay typically 10% from the measured ones, and within 25% four times in five, though small ones can be far off."}, "notes": ["The gradients are for atoms at rest. Vzz is the tensor's principal value of largest size. A coupling is the size of eQVzz/h, for the isotope's tabulated quadrupole moment Q (Stone, IAEA, INDC(NDS)-0833, 2021). A site's number counts its element's sites in the structure's order.", "Spin–orbit coupling is left out, which can move the gradients at and beside Sb. In our tests it moved some heavy elements' by next to nothing, and Bi's in Bi₂Se₃ by over half.", "The remaining notes are on the crystal's structure and ground state.", "The gap in r²SCAN is typically 20 to 30% too narrow, by our tests."], "caution": "Some of these results are doubtful; see the notes after them.", "values": {"sites": {"Ca": {"Vzz_1e21_V_per_m2": -1.5, "asymmetry": 0.91, "isotope": "43Ca", "quadrupole_coupling_size_MHz": 1.48, "highest_NQR_line_MHz": 0.29}, "Sb": {"Vzz_1e21_V_per_m2": -11.7, "asymmetry": 0.45, "Vzz_axis": "towards a neighbouring O", "isotope": "121Sb", "quadrupole_coupling_size_MHz": 153, "highest_NQR_line_MHz": 44.4}, "O1": {"Vzz_1e21_V_per_m2": -8.17, "asymmetry": 0.92, "isotope": "17O", "quadrupole_coupling_size_MHz": 5.06, "highest_NQR_line_MHz": 1.36}, "O2": {"Vzz_1e21_V_per_m2": 10.7, "asymmetry": 0.12, "isotope": "17O", "quadrupole_coupling_size_MHz": 6.6, "highest_NQR_line_MHz": 1.98}, "O3": {"Vzz_1e21_V_per_m2": 7.39, "asymmetry": 0.96, "isotope": "17O", "quadrupole_coupling_size_MHz": 4.57, "highest_NQR_line_MHz": 1.22}, "O4": {"Vzz_1e21_V_per_m2": 28.4, "asymmetry": 0.51, "isotope": "17O", "quadrupole_coupling_size_MHz": 17.6, "highest_NQR_line_MHz": 5.04}}}, "structure": {"cell": {"a": 5.225, "b": 5.551, "c": 6.236, "alpha": 74.04, "beta": 78.94, "gamma": 84.54}, "sites": [["Ca", "2i", 0.2105, 0.4212, 0.2657], ["Sb", "2i", 0.272, 0.0684, 0.8563], ["O", "2i", 0.0163, 0.1564, 0.1148], ["O", "2i", 0.169, 0.3573, 0.644], ["O", "2i", 0.4564, 0.7675, 0.0469], ["O", "2i", 0.4854, 0.0663, 0.3856]], "relaxed_in": "r²SCAN", "starting_structure": "a calculated one from the Alexandria database"}, "ground_state": {"method": "r²SCAN", "program": "dft", "energy_above_hull_meV_per_atom": 119, "magnetic_order": "none"}, "notes_on_the_results": {"notes": ["By Löwdin's projections, Sb's p orbital along the axis of Vzz holds 0.59 electrons, and the two across it 0.59 each on average. These counts move charge from anions to cations, so they compare only between sites with like neighbours, and to about 0.03 electron. In our tests an imbalance of under 0.2 electron followed the gradient poorly.", "Where the asymmetry is near 1, Vzz's sign and axis say little."]}, "run_times": {"this_property": ["r²SCAN single point with electric field gradients (12 atoms, 240 k-points): 8 s on 16 vCPUs (AMD EPYC).", "r²SCAN single point (12 atoms, 240 k-points): 11 s on 16 vCPUs (AMD EPYC).", "Together these used 5.1 vCPU-minutes."]}}